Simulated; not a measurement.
{"formula": "CoGeTe", "space_group": "Pbca", "property": "point defect", "of": {"defect": "Se on Te's site"}, "method": {"name": "HSE06 supercell at one k-point, with the atoms held where r²SCAN left them after a search in PBEsol, and corrected for its size", "program": "VASP 6.6.1, with our DFT code for the band gap and the permittivities, and pydefect 0.10.1 for the correction"}, "notes": ["Charges from +2 to −2 were calculated, in a supercell of 96 atoms whose images lie 12.4 Å apart. There, at one mean-value k-point, away from Γ, VASP relaxed 15 defect structures with PBEsol, and then, with r²SCAN, the best at each charge that the defect held. A relaxation stops, often at its first step in the second functional, once it is predicted to gain under 4 meV more in the first or 8 meV in the second, and that gain is counted. One that runs out of steps may have up to 50 meV left. The size correction (after Kumagai and Oba) uses a static permittivity of 31 to 33 by axis, from our DFT code's perturbation theory with r²SCAN. That functional gives this crystal a direct gap of only 0.34 eV, so the permittivity is a rough one, from a coarse k-mesh that avoids the points of high symmetry.", "VASP then ran HSE06 on one of the defect's structures and on the perfect cell, with the atoms held. Those are the states that were stable in r²SCAN or might become so, and the hybrid hasn't tested any other charge. The valence-band top is the perfect cell's highest level, moved by r²SCAN's step from its k-point to the true top, and the gap of 0.8 eV is HSE06's by our DFT code. These values leave out spin–orbit coupling, which hardly changes the ground state's gap.", "An electron that might trap itself beside it wasn't sought. Only the nearest neighbours are listed, so longer bonds may be left out.", "HSE06 may make the gap of a non-magnetic compound of Co far too wide, as it does pyrite's by over 1 eV, so levels may lie nearer one edge or both than is given."], "caution": "The crystal's structure or ground state is in some doubt; see the notes after the results.", "values": {"host_band_gap_eV": 0.79, "stable_charges": [0], "transition_levels": []}, "structure": {"cell": {"a": 6.168, "b": 6.208, "c": 11.128}, "sites": [["Co", "8c", 0, 0.1105, 0.1108], ["Ge", "8c", 0.1631, 0.2256, 0.9315], ["Te", "8c", 0.1184, 0.0093, 0.6755]], "relaxed_in": "r²SCAN", "starting_structure": "a calculated one from the Materials Project"}, "ground_state": {"method": "r²SCAN", "program": "our DFT code", "energy_above_hull_meV_per_atom": 18, "magnetic_order": "none"}, "notes_on_the_results": {"notes": ["The defect is neutral at every Fermi level, with no level found in the gap. No positive state was found to be stable in the gap. No negative state was found to be stable in the gap.", "Counting from the valence-band top, the study from r²SCAN's energies, in the same gap, has no level in the gap.", "At a charge of 0, it has 3 Co at 2.50 to 2.53 Å and 1 Ge at 2.65 Å, where Te had 3 Co at 2.57 to 2.60 Å and 1 Ge at 2.75 Å.", "The remaining notes are on the crystal's structure and ground state.", "The ground state's band edges weren't searched for again with spin–orbit coupling, so its gap with that may be too wide.", "In r²SCAN, a gap as narrow as this crystal's is often half the real one, or less."], "on_the_method": {"known_error": "This sort of defect wasn't checked systematically, but donors' levels deeper than 0.1 eV were 0.3 eV from measured ones on average, and anion vacancies' 0.5 eV."}}, "run_times": {"this_property": ["Our DFT code, r²SCAN single point (24 atoms, 24 k-points): 14 s on 4 vCPUs (AMD EPYC).", "Our DFT code, HSE06 single point with band energies, 3 runs (24 atoms, 54 k-points): from 6.4 min (bands at 4 k-points) to 9.2 min (bands at 10 k-points) on 32 vCPUs (AMD EPYC), summing to 24 min.", "Our DFT code, HSE06 single point (24 atoms, 54 k-points): 3.9 min on 32 vCPUs (AMD EPYC).", "Our DFT code, r²SCAN single point with band energies (24 atoms, 75 k-points, bands at 4 k-points): 10 s on 16 vCPUs (AMD EPYC).", "Our DFT code, r²SCAN DFPT permittivity and Born charges with their ground state (24 atoms, 18 k-points): 14 min on 16 vCPUs (AMD EPYC).", "Our DFT code, r²SCAN DFPT Γ-point phonons with their ground state (24 atoms, 18 k-points): 1.7 h on 16 vCPUs (AMD EPYC).", "pydefect, finite-size charge corrections, 12 runs: 2 to 4 s each on 4 vCPUs, summing to 31 s.", "Its runs, timed or not, include those on the perfect crystal, and the semilocal search for the defect's structures."]}}